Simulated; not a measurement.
{"formula": "BaZnBi2", "space_group": "I4/mmm", "property": "shifts of the vibrations at Γ with pressure", "method": {"name": "harmonic modes at Γ, from force constants by displacements in r²SCAN+rVV10, in cells with 2% less and more volume, with the shape and atoms relaxed", "program": "The DFT code, with our own scripts for the modes and their slopes", "known_error": "In our only test on a metal, Sb, the slope was nearly twice the measured one, while in 14 insulators without moments, half of 62 measured slopes, all under 10 cm⁻¹ per GPa, were met within 0.4."}, "notes": ["A Grüneisen parameter is −d ln ν/d ln V, and a slope is that times the frequency over the bulk modulus, both at zero pressure and 0 K.", "A line whose frequency is imaginary or zero is given no shift.", "Under 50 cm⁻¹ neither a Grüneisen parameter nor a slope counts as a value, since a small error in the forces can change them much.", "In our tests, two codes' Grüneisen parameters differed by up to 0.15 for lines above 170 cm⁻¹, and mostly by up to 0.4 for those from 90 to 150, and none under 90 was compared. For a line near 90 cm⁻¹ that pressure softens fast, they were −5.9 and −4.4.", "A negative frequency is an imaginary one.", "The k-points can move a metal's low modes far: in our tests a denser mesh raised one by half in one metal, and made a large imaginary one real in another.", "The vibrations are calculated without spin–orbit coupling, which can shift them with such heavy atoms."], "caution": "Some of these results are doubtful; see the notes after them.", "structure": {"cell": {"a": 4.608, "c": 23.812}, "sites": [["Ba", "4e", 0, 0, 0.1196], ["Zn", "4d", 0, 0.5, 0.25], ["Bi", "4c", 0, 0.5, 0], ["Bi", "4e", 0, 0, 0.3197]], "relaxed_in": "r²SCAN+rVV10", "starting_structure": "a calculated one from the Materials Project"}, "values": {"highest_mode_slope_cm-1_per_GPa": null, "highest_mode_gruneisen_parameter": null, "least_gruneisen_parameter_of_modes_from_50_cm-1": null, "modes": [{"frequency_cm-1": -57, "symmetry": "Eu", "allowed_in": "infrared", "gruneisen_parameter": null, "slope_cm-1_per_GPa": null, "kinetic_energy_and_motion": "Bi 100%"}, {"frequency_cm-1": 36, "symmetry": "Eg", "allowed_in": "Raman", "gruneisen_parameter": null, "slope_cm-1_per_GPa": null, "kinetic_energy_and_motion": "Bi 57%, Ba 30%"}, {"frequency_cm-1": 40, "symmetry": "Eu", "allowed_in": "infrared", "gruneisen_parameter": null, "slope_cm-1_per_GPa": null, "kinetic_energy_and_motion": "Bi 87%"}, {"frequency_cm-1": 45, "symmetry": "A2u", "allowed_in": "infrared", "gruneisen_parameter": null, "slope_cm-1_per_GPa": null, "kinetic_energy_and_motion": "Bi 80%"}, {"frequency_cm-1": 51, "symmetry": "B2u", "allowed_in": "neither Raman nor infrared", "gruneisen_parameter": null, "slope_cm-1_per_GPa": null, "kinetic_energy_and_motion": "Bi 100%"}, {"frequency_cm-1": 81, "symmetry": "Eg", "allowed_in": "Raman", "gruneisen_parameter": null, "slope_cm-1_per_GPa": null, "kinetic_energy_and_motion": "Ba 63%, Zn 26%"}, {"frequency_cm-1": 82, "symmetry": "Eu", "allowed_in": "infrared", "gruneisen_parameter": null, "slope_cm-1_per_GPa": null, "kinetic_energy_and_motion": "Ba 68%, Zn 24%"}, {"frequency_cm-1": 85, "symmetry": "A1g", "allowed_in": "Raman", "gruneisen_parameter": null, "slope_cm-1_per_GPa": null, "kinetic_energy_and_motion": "Bi 65%, Ba 35%"}, {"frequency_cm-1": 99, "symmetry": "A1g", "allowed_in": "Raman", "gruneisen_parameter": null, "slope_cm-1_per_GPa": null, "kinetic_energy_and_motion": "Ba 65%, Bi 35%"}, {"frequency_cm-1": 101, "symmetry": "A2u", "allowed_in": "infrared", "gruneisen_parameter": null, "slope_cm-1_per_GPa": null, "kinetic_energy_and_motion": "Ba 65%, Bi 34%"}, {"frequency_cm-1": 108, "symmetry": "Eu", "allowed_in": "infrared", "gruneisen_parameter": null, "slope_cm-1_per_GPa": null, "kinetic_energy_and_motion": "Zn 53%, Bi 38%; stretches Zn–Bi"}, {"frequency_cm-1": 122, "symmetry": "B1g", "allowed_in": "Raman", "gruneisen_parameter": null, "slope_cm-1_per_GPa": null, "kinetic_energy_and_motion": "Zn 100%; stretches Zn–Bi"}, {"frequency_cm-1": 129, "symmetry": "Eg", "allowed_in": "Raman", "gruneisen_parameter": null, "slope_cm-1_per_GPa": null, "kinetic_energy_and_motion": "Zn 61%, Bi 32%; stretches Zn–Bi"}, {"frequency_cm-1": 165, "symmetry": "A2u", "allowed_in": "infrared", "gruneisen_parameter": null, "slope_cm-1_per_GPa": null, "kinetic_energy_and_motion": "Zn 78%, Bi 19%; stretches Zn–Bi"}], "bulk_modulus_GPa": 37, "percent_change_of_axes_for_1_percent_of_volume": {"a": 0.21, "c": 0.58}}, "ground_state": {"method": "r²SCAN+rVV10", "program": "dft", "energy_above_hull_meV_per_atom": 1, "magnetic_order": "none"}, "notes_on_the_results": {"notes": ["If it's really a metal, free electrons largely hide the infrared lines.", "An imaginary frequency means that in r²SCAN+rVV10 the crystal would distort along that vibration. Moving the atoms along the vibration at 57i cm⁻¹ would lower the space group to Imm2 or Fmm2, or further, depending on how its components are combined.", "No shift counts as a value, since the structure is unstable as calculated.", "Its harmonic spectrum, by frozen waves, has a mode of 56i cm⁻¹ at Γ, so the crystal may distort at 0 K, and all of this is for the undistorted structure."]}, "run_times": {"this_property": ["r²SCAN+rVV10 relaxation in a fixed cell, 5 runs (8 atoms, 512 k-points): from 10 s (1 step) to 16 s (3 steps) on 16 vCPUs (AMD EPYC), summing to 65 s.", "r²SCAN+rVV10 finite-difference Γ-point phonons with their ground state, 3 runs (8 atoms, 512 k-points): 5.1 to 5.7 min each on 16 vCPUs (AMD EPYC), summing to 16 min.", "Together these used 4.5 vCPU-hours."]}}